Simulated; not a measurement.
{"formula": "TlPbPS4", "space_group": "Pnma", "property": "refractive index and optical absorption", "method": {"name": "r²SCAN+rVV10 by independent particles, moved to HSE06's gap, without excitons, local fields, phonons or spin–orbit coupling", "program": "dft", "known_error": "In our tests on 54 crystals with direct gaps over 1.2 eV, it missed the refractive index measured below the gap by 3% on average, while Abbe numbers were about a quarter too high, and absorption near the edge was often only half the measured."}, "notes": ["If p, d or f levels of Tl and Pb form a band edge, spin–orbit coupling mixes them, which can brighten a weak or forbidden transition, though not one that parity forbids, and can shrink the spread between polarisations.", "The onsets share the error of HSE06's gap. In our tests on 56 compounds of Tl, Pb or Bi, HSE06 without spin–orbit coupling missed the measured gap by 0.5 eV on average, and was usually too wide.", "The remaining notes are on the crystal's structure and ground state.", "The gap in r²SCAN+rVV10 is typically 20 to 30% too narrow, by our tests.", "With spin–orbit coupling a gap in r²SCAN+rVV10 is usually too narrow, so it needn't be nearer the real one than the gap without."], "caution": "Some of these results are doubtful; see the notes after them.", "structure": {"cell": {"a": 12.284, "b": 6.571, "c": 8.663}, "sites": [["Tl", "4c", 0.1063, 0.25, 0.1263], ["Pb", "4c", 0.1313, 0.25, 0.6066], ["P", "4c", 0.3468, 0.25, 0.8738], ["S", "4c", 0.432, 0.25, 0.0776], ["S", "4c", 0.4489, 0.25, 0.6873], ["S", "8d", 0.2469, 0.0014, 0.8641]], "relaxed_in": "r²SCAN+rVV10", "starting_structure": "a measured one from the Crystallography Open Database"}, "values": {"refractive_index_at_long_wavelengths": 2.63, "electronic_permittivity": 6.92, "refractive_index_at_589_nm": 2.83, "refractive_index_at_589_nm_by_polarisation": {"along a": 2.82, "along b": 2.82, "along c": 2.86}, "birefringence_at_long_wavelengths": 0.054, "birefringence_at_589_nm": 0.047, "abbe_number": 9.9, "onset_of_direct_absorption_at_1_per_μm_eV": 2.96, "onset_above_band_gap_eV": 0.22, "onset_of_direct_absorption_at_10_per_μm_eV": 3.38, "direct_absorption_at_589_nm_per_μm": 0, "efficiency_of_an_ideal_solar_cell_0.5_μm_thick_by_direct_absorption_percent": 4.7}, "ground_state": {"method": "r²SCAN+rVV10", "program": "dft", "energy_above_hull_meV_per_atom": 0, "magnetic_order": "none"}, "notes_on_the_results": {"notes": ["Every transition is moved up by 0.49 eV, which makes the least direct gap 2.76 eV, as in HSE06. That is also its band gap, to within 0.02 eV.", "The transition across r²SCAN+rVV10's least direct gap, at Γ, is forbidden or nearly so: its Kane energy 2|p|²/m is under 0.01 eV. The first transition at that point whose mean Kane energy is 1 eV or more lies 0.38 eV higher.", "Some polarisation reaches 1 per μm at 2.92 eV, and at 3.04 eV all of them do, a spread of 0.11 eV. By axis, it is first reached at 3.04 eV along a, 2.92 eV along b and 3.04 eV along c.", "Up to 10 eV, the mean ε₂, smoothed by 0.1 eV, has peaks of 12 at 5.1 eV and 5.4 at 8.8 eV.", "Sunlight (AM1.5G) offers 3.6 mA/cm² above the band gap of 2.75 eV, of which a film 500 nm thick on a mirror, with no reflection at its front, absorbs 2.1. With only the radiative loss of a perfect absorber with that gap, a film's efficiency would be 4.7%.", "Spin–orbit coupling, which is left out, narrows the least direct gap by 0.29 eV, and may move the onsets by as much. The Abbe number would be lower, with the edge so near to blue light."]}, "run_times": {"this_property": ["HSE06 single point with band energies (28 atoms, 18 k-points, bands at 7 k-points): 47 s on 32 vCPUs (AMD EPYC).", "r²SCAN+rVV10 single point with independent-particle optics, 2 runs (28 atoms, 36 k-points): 26 s (1 k-point for the optics, 49 empty bands) and 7.7 min (127 empty bands, k·p interpolation between the k-points) on 16 vCPUs (AMD EPYC).", "Together these used 2.6 vCPU-hours."]}}